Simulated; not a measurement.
{"formula": "CsNaNpCl6", "space_group": "P-31c", "property": "Mössbauer parameters", "of": {"nucleus": "237Np"}, "method": {"name": "r²SCAN", "program": "dft", "known_error": "In our tests its isomer shifts missed 6 measured ones by 6 mm/s on average, of a range of 92."}, "notes": ["The parameters are for atoms at rest. They are calculated with harder PAW data than usual. Velocities are for the γ ray of 59.54 keV. They are calculated without the U, on the structure and in the magnetic order that r²SCAN+U gave. The coupling is eQVzz, for the ground level's tabulated quadrupole moment Q of +3886 mb (Stone, IAEA, INDC(NDS)-0833, 2021).", "The isomer shift is against NpAl₂, from the density at the nucleus by a straight line that is fitted to the measured shifts of 6 sites. So few sites, of which only one is in a metal, make the known error itself unsure. The one of Np(VI) was missed by 16 mm/s when it was left out of the fit. We haven't compared this nucleus's calculated couplings with measured ones.", "Spin–orbit coupling is left out, which can move the gradients at and beside Np. In our tests it moved some heavy elements' by next to nothing, and Bi's in Bi₂Se₃ by over half.", "The gradients are those of the magnetic state, whose order, uneven filling of the orbitals or slight distortion can give a site a gradient or an asymmetry that the structure's symmetry forbids.", "The remaining notes are on the crystal's structure and ground state.", "The ground state's moments on neptunium are the spins alone, without the orbital moments that spin–orbit coupling brings. The real moments on neptunium, and their order, may be quite different, or they may vanish.", "With spin–orbit coupling a gap in r²SCAN+U is usually too narrow, so it needn't be nearer the real one than the gap without.", "r²SCAN+U can choose the wrong magnetic order, or give one to a crystal that really has none."], "caution": "The crystal's structure or ground state is in some doubt; see the notes after the results.", "values": {"sites": {"Np": {"isomer_shift_mm_per_s": -5, "quadrupole_coupling_mm_per_s": null}}}, "structure": {"cell": {"a": 7.099, "c": 15.329}, "sites": [["Cs", "2b", 0, 0, 0], ["Na", "2c", "1/3", "2/3", 0.25], ["Np", "2d", "2/3", "1/3", 0.25], ["Cl", "12i", 0.0195, 0.378, 0.6516]], "relaxed_in": "r²SCAN+U (U = 1 eV on Np)", "starting_structure": "a calculated one from the Alexandria database"}, "ground_state": {"method": "r²SCAN+U", "program": "dft", "energy_above_hull_meV_per_atom": 17, "magnetic_order": "ferromagnetic", "kind_of_order_is_decided_in_this_method": false}, "notes_on_the_results": {"notes": ["At Np the calculation gives a quadrupole coupling eQVzz of −0.76 mm/s, from Vzz = −0.39 along c and η = 0, with Vzz in 10²¹ V/m².", "No quadrupole coupling is given as a value, since the f shell may be partly filled, and this calculation can't be relied on for which of its orbitals are filled.", "No hyperfine field is given, since at Np it usually comes mostly from the 5f electrons' orbital moment, which needs spin–orbit coupling.", "The remaining notes are on the crystal's structure and ground state.", "The magnetic order is undecided, since the lowest states are too close to rank with confidence. The spins lie 7.1 Å or more apart and hardly couple, so they would be paramagnetic at all but the lowest temperatures.", "The electrons with a U may settle in several states, and this is the lowest that a search found in this cell."]}, "run_times": {"this_property": ["r²SCAN single point (18 atoms, 32 k-points, spin-polarised): 63 s on 4 vCPUs (Intel Xeon).", "r²SCAN single point (18 atoms, 75 k-points, spin-polarised): 17 s on 16 vCPUs (AMD EPYC).", "r²SCAN single point with electric field gradients (18 atoms, 75 k-points, spin-polarised, 800 eV cutoff): 1.7 min on 16 vCPUs (Intel Xeon).", "Together these used 36 vCPU-minutes."]}}